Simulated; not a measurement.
{"material": "amorphous SiO₂/largely crystalline HfO₂ with an oxide layer of 75% Tb and 25% Y", "family": "dipole layers between amorphous silica and largely crystalline hafnia", "design": {"dopant": "Tb", "codopant": "Y", "share": 25}, "added_cations_1e14_per_cm2": {"Tb": 5.44, "Y": 1.81}, "method": "Learned potentials made this structure. NEP89 quenched the two films, and PET-MAD relaxed them, and then, with every mass set to 25 u, melted the middle of the stack at 5000 K, held it at 3200 K for 4.5 ps, cooled it to 1400 K in 9 ps and then to 100 K, and relaxed it. r²SCAN in our DFT code at 500 eV (PAW, Γ point, dipole correction) then relaxed it for up to 12 steps, towards 0.12 eV/Å. Atoms tagged 0 stayed where the potentials put them, and those tagged 2 moved as one body. The undoped stacks' and crystalline oxides' values were calculated beforehand in our DFT code, with the same PAW files. A threshold shift is the vacuum step of a blank, which is the same stack with a layer of HfO₂, less this stack's. The learned potential is poor for open 4f shells, so it melted Y in place of Tb, and only the DFT relaxation tells the two apart. There Tb is trivalent, with its 4f electrons held in the core, so their levels are left out of the gap.", "check_against_measurements": "This method missed its check: for six elements, differences between mean shifts were 0.32 V off, where 0.25 was allowed and predicting no change gives 0.44. That supports a large change's direction, and not its size. The other quantities are unchecked. No measured shift was compared for Tb. Measured with Y alone, in other stacks: −0.14 V for 0.1 nm of its oxide, and −0.22 V for 0.7 nm (Zheng et al., IEEE Transactions on Electron Devices, 2022).", "limits": "There is no silicon channel, gate metal or fixed charge, and the layer was put at the interface by hand. The potentials have no explicit long-range electrostatics. PET-MAD's energies favour large dipoles more than r²SCAN's do, so it probably exaggerates differences between layers. The slab's free faces can set its gap. The melt's height is fixed by an assumed volume for each oxide, which the added thickness mostly repeats.", "note": "This is one small glass. Its step scatters from glass to glass by 0.6 to 1.2 V, depending on the layer, so only the mean of many is a prediction. A state's shares are as our DFT code divides it among the atoms, and another division would give other shares.", "caution": "Some of these results are doubtful; see the notes after them.", "zero_of_the_shifts": "The blank only adds HfO₂ to HfO₂, which should shift nothing, yet its vacuum step lies 0.26 ± 0.05 V from that of the stack with no layer, for an unknown cause. So the zero of these shifts is unsure by about that much, and those from the blank were mostly more negative than the measured ones.", "threshold_shift_of_all_cells_V": {"mean": -0.45, "standard_error": 0.07, "cells": 126, "mean_from_the_stack_with_no_layer": -0.193}, "r2SCAN": {"vacuum_step_hafnia_less_silica_eV": -0.838, "slab_gap_eV": 3.798, "highest_filled_state_shares": {"Si": 0.01, "O": 0.94, "Hf": 0.02, "Y": 0.0, "Tb": 0.03}, "lowest_empty_state_shares": {"Si": 0.0, "O": 0.42, "Hf": 0.54, "Y": 0.0, "Tb": 0.04}, "threshold_shift_V": -0.767, "largest_force_left_eV_per_angstrom": 0.177, "dopants": {"Tb": {"effective_coordination_number": 5.12, "oxygen_bond_angstrom": 2.258, "share_of_its_oxygens_on_Si": 0.36, "share_of_its_oxygens_on_Hf": 0.64}, "Y": {"effective_coordination_number": 5.54, "oxygen_bond_angstrom": 2.261, "share_of_its_oxygens_on_Si": 0.25, "share_of_its_oxygens_on_Hf": 0.83}}, "Si_O_Si_bridges": 41, "oxygens_on_one_Si": 14, "O_O_bonds": 0}, "structure_from_the_learned_potentials": {"cell_angstrom": [10.5, 10.5, 29.0], "elements": "Si Si O O Si O O Si O Si Si Si O O O O Si Si O O O O Si O O O O O Si O Si O O O O O Si O Si O Si O O O O O O O O O Si O Si Si Si Si O Si O O O O O Si Si O O O O O O Si O Hf O Hf O O O O O O O O O Hf O Hf Hf O O O O O O Hf Hf O Hf Hf O O O O O O Hf Hf O Hf Hf Hf O O Hf O Hf O O Hf O Hf O O Hf Hf O Hf O O O O O O Hf O O O O Hf O Hf O O O Y O O O Y O O Tb O Tb O O O Tb Tb Tb Tb O O", "tags": "01100001000110100010110101011010010101101011100000010111000111101101010122212111112121121221121211112112222111212221222222221211222111221122111111111111111111111111", "positions_angstrom": [[4.136, 7.156, 6.266], [9.713, 0.277, 10.276], [7.383, 2.744, 10.949], [8.192, 3.64, 8.584], [0.783, 10.255, 5.918], [3.46, 0.611, 8.95], [5.888, 6.121, 8.485], [3.714, 6.508, 11.567], [10.328, 5.417, 7.863], [1.398, 2.364, 6.412], [1.23, 7.497, 5.837], [3.919, 6.767, 14.628], [10.248, 9.325, 10.682], [1.045, 3.868, 5.988], [2.059, 3.295, 9.681], [9.166, 0.664, 8.783], [3.33, 0.616, 7.343], [4.938, 7.411, 8.882], [4.558, 6.545, 12.97], [4.761, 0.127, 6.804], [6.643, 1.164, 13.003], [7.57, 3.815, 19.64], [5.347, 4.935, 7.463], [3.214, 0.876, 11.641], [4.253, 4.158, 8.372], [3.731, 8.373, 14.951], [7.31, 9.97, 7.019], [1.165, 6.191, 9.851], [9.358, 7.959, 10.842], [4.71, 5.647, 6.147], [8.376, 3.826, 10.17], [0.608, 2.029, 7.793], [0.932, 1.259, 5.283], [0.536, 1.245, 10.375], [3.703, 7.352, 7.825], [3.705, 5.02, 10.899], [5.804, 9.42, 7.088], [5.767, 0.548, 10.582], [8.998, 2.708, 16.569], [8.168, 1.87, 6.638], [0.626, 2.558, 9.391], [9.794, 10.191, 6.514], [5.5, 0.172, 15.729], [8.455, 0.482, 11.273], [2.256, 7.023, 11.918], [0.265, 6.257, 5.394], [1.03, 7.616, 7.467], [5.348, 8.243, 6.019], [2.071, 10.156, 6.936], [5.714, 8.797, 8.591], [7.937, 3.423, 7.011], [9.998, 3.472, 10.127], [8.584, 0.428, 7.262], [4.19, 1.051, 10.4], [3.592, 3.842, 9.786], [0.987, 6.043, 11.496], [6.418, 3.913, 6.834], [10.377, 4.962, 6.301], [2.784, 7.264, 5.409], [4.618, 7.363, 10.489], [10.144, 6.912, 11.85], [7.987, 5.208, 10.833], [9.094, 1.622, 15.378], [0.256, 6.779, 8.632], [7.024, 1.226, 11.404], [7.891, 8.17, 11.412], [2.973, 2.084, 6.713], [9.446, 7.45, 9.276], [0.846, 8.879, 5.067], [1.103, 4.64, 12.269], [8.918, 4.305, 6.056], [10.246, 0.608, 14.77], [3.678, 0.335, 23.869], [10.298, 7.332, 22.405], [6.164, 2.083, 22.105], [6.169, 3.825, 17.973], [6.162, 5.582, 22.112], [4.345, 4.727, 17.965], [7.802, 9.625, 16.548], [4.783, 3.773, 20.304], [8.96, 6.905, 15.537], [2.85, 0.895, 16.683], [0.913, 9.081, 22.113], [7.214, 5.531, 17.686], [0.911, 5.583, 22.119], [7.129, 5.977, 15.486], [0.766, 7.489, 16.416], [2.385, 2.083, 23.497], [9.654, 8.699, 16.156], [8.927, 3.831, 23.874], [8.888, 2.088, 21.91], [10.048, 2.357, 17.892], [0.432, 10.413, 16.087], [3.641, 2.09, 21.913], [9.999, 5.631, 18.3], [10.298, 3.833, 22.402], [3.849, 1.91, 19.809], [5.738, 3.479, 16.026], [8.436, 5.766, 19.515], [8.788, 2.105, 19.764], [6.163, 9.082, 22.11], [2.556, 5.947, 14.749], [2.276, 2.661, 18.79], [3.639, 9.081, 21.917], [3.676, 3.832, 23.872], [8.885, 5.582, 21.917], [2.384, 5.581, 23.502], [3.936, 9.245, 19.719], [2.003, 5.573, 19.334], [8.798, 9.098, 19.824], [2.384, 9.081, 23.5], [0.826, 4.06, 18.562], [8.927, 0.335, 23.864], [8.925, 7.332, 23.875], [7.633, 9.081, 23.498], [4.582, 7.327, 20.173], [10.301, 0.333, 22.397], [6.486, 3.831, 23.923], [3.636, 5.582, 21.915], [7.635, 2.083, 23.494], [3.676, 7.332, 23.87], [5.051, 0.333, 22.399], [6.488, 0.334, 23.923], [1.236, 3.831, 23.929], [3.901, 5.504, 19.738], [7.633, 5.581, 23.5], [5.142, 1.944, 18.226], [6.548, 0.376, 17.544], [1.238, 0.334, 23.923], [1.235, 7.334, 23.933], [6.485, 7.333, 23.926], [9.056, 4.176, 15.976], [10.088, 0.48, 20.212], [5.045, 0.312, 20.35], [5.047, 3.832, 22.398], [8.887, 9.079, 21.915], [10.168, 3.627, 20.232], [2.653, 8.832, 18.123], [0.913, 2.084, 22.11], [5.048, 7.33, 22.399], [5.115, 9.517, 18.042], [3.81, 9.69, 16.429], [2.586, 0.272, 19.805], [10.091, 7.428, 20.302], [7.683, 0.314, 19.295], [5.795, 3.038, 13.954], [4.481, 2.676, 10.418], [10.031, 9.115, 18.203], [1.42, 4.134, 16.643], [1.131, 0.516, 18.182], [7.003, 4.874, 13.822], [0.702, 1.383, 13.782], [2.081, 2.486, 12.613], [7.596, 7.559, 19.568], [6.9, 6.47, 12.229], [7.654, 2.266, 17.45], [9.36, 9.779, 14.311], [6.908, 7.628, 14.163], [3.401, 3.118, 16.355], [0.961, 7.392, 18.541], [0.446, 5.627, 15.354], [7.088, 9.736, 14.323], [3.636, 2.929, 14.136], [5.122, 6.236, 15.566]]}, "structure_after_r2SCAN": {"cell_angstrom": [10.5, 10.5, 29.0], "elements": "Si Si O O Si O O Si O Si Si Si O O O O Si Si O O O O Si O O O O O Si O Si O O O O O Si O Si O Si O O O O O O O O O Si O Si Si Si Si O Si O O O O O Si Si O O O O O O Si O Hf O Hf O O O O O O O O O Hf O Hf Hf O O O O O O Hf Hf O Hf Hf O O O O O O Hf Hf O Hf Hf Hf O O Hf O Hf O O Hf O Hf O O Hf Hf O Hf O O O O O O Hf O O O O Hf O Hf O O O Y O O O Y O O Tb O Tb O O O Tb Tb Tb Tb O O", "tags": "01100001000110100010110101011010010101101011100000010111000111101101010122212111112121121221121211112112222111212221222222221211222111221122111111111111111111111111", "positions_angstrom": [[4.136, 7.156, 6.266], [9.862, 0.325, 10.216], [7.416, 2.888, 10.966], [8.192, 3.64, 8.584], [0.783, 10.255, 5.918], [3.46, 0.611, 8.95], [5.888, 6.121, 8.485], [3.721, 6.493, 11.549], [10.328, 5.417, 7.863], [1.398, 2.364, 6.412], [1.23, 7.497, 5.837], [4.119, 6.552, 14.527], [10.37, 9.374, 10.59], [1.045, 3.868, 5.988], [2.04, 3.38, 9.61], [9.166, 0.664, 8.783], [3.33, 0.616, 7.343], [4.938, 7.411, 8.882], [4.652, 6.395, 12.86], [4.761, 0.127, 6.804], [6.638, 1.038, 12.669], [7.953, 3.518, 19.138], [5.347, 4.935, 7.463], [3.641, 0.429, 11.566], [4.253, 4.158, 8.372], [3.685, 8.124, 14.607], [7.31, 9.97, 7.019], [1.131, 6.208, 9.878], [9.378, 8.089, 10.777], [4.71, 5.647, 6.147], [8.45, 3.91, 10.14], [0.608, 2.029, 7.793], [0.932, 1.259, 5.283], [0.708, 1.251, 10.283], [3.703, 7.352, 7.825], [3.659, 5.024, 10.853], [5.804, 9.42, 7.088], [6.022, 0.734, 10.125], [9.26, 2.424, 16.036], [8.168, 1.87, 6.638], [0.652, 2.594, 9.355], [9.794, 10.191, 6.514], [5.804, -0.036, 15.215], [8.662, 0.662, 11.234], [2.298, 7.095, 11.896], [0.265, 6.257, 5.394], [1.03, 7.616, 7.467], [5.348, 8.243, 6.019], [2.071, 10.156, 6.936], [5.714, 8.797, 8.591], [7.937, 3.423, 7.011], [10.024, 3.436, 10.134], [8.584, 0.428, 7.262], [4.389, 0.943, 10.274], [3.572, 3.846, 9.769], [0.953, 6.196, 11.532], [6.418, 3.913, 6.834], [10.377, 4.962, 6.301], [2.784, 7.264, 5.409], [4.64, 7.353, 10.478], [10.137, 7.097, 11.826], [8.169, 5.355, 10.662], [9.335, 1.335, 14.833], [0.256, 6.779, 8.632], [7.171, 1.284, 11.174], [7.916, 8.408, 11.321], [2.973, 2.084, 6.713], [9.457, 7.518, 9.228], [0.846, 8.879, 5.067], [0.959, 4.894, 12.465], [8.918, 4.305, 6.056], [10.519, 0.321, 14.284], [4.066, 0.073, 23.279], [10.686, 7.07, 21.816], [6.552, 1.821, 21.516], [6.49, 3.575, 17.561], [6.55, 5.32, 21.523], [4.661, 4.502, 17.434], [8.123, 9.425, 16.017], [5.189, 3.533, 19.698], [9.151, 6.612, 15.124], [3.128, 0.725, 16.163], [1.301, 8.819, 21.524], [7.525, 5.298, 17.309], [1.299, 5.321, 21.529], [7.319, 5.758, 15.166], [1.031, 7.205, 15.758], [2.773, 1.821, 22.908], [9.925, 8.4, 15.593], [9.315, 3.569, 23.284], [9.276, 1.826, 21.32], [10.306, 2.066, 17.35], [0.704, 10.161, 15.592], [4.028, 1.828, 21.324], [10.312, 5.361, 17.727], [10.686, 3.571, 21.813], [4.182, 1.664, 19.227], [6.171, 3.546, 15.549], [8.81, 5.513, 19.009], [9.121, 1.81, 19.206], [6.551, 8.82, 21.52], [3.004, 5.429, 14.737], [2.619, 2.462, 18.246], [4.027, 8.819, 21.327], [4.064, 3.57, 23.282], [9.273, 5.32, 21.328], [2.772, 5.319, 22.912], [4.26, 9.006, 19.139], [2.321, 5.308, 18.741], [9.153, 8.826, 19.25], [2.772, 8.819, 22.911], [1.112, 3.792, 18.015], [9.315, 0.073, 23.274], [9.313, 7.07, 23.286], [8.021, 8.819, 22.908], [4.897, 7.08, 19.58], [10.689, 0.071, 21.807], [6.874, 3.569, 23.334], [4.023, 5.32, 21.326], [8.023, 1.821, 22.904], [4.063, 7.07, 23.281], [5.439, 0.071, 21.81], [6.876, 0.072, 23.334], [1.623, 3.569, 23.34], [4.204, 5.266, 19.179], [8.021, 5.319, 22.911], [5.433, 1.722, 17.62], [6.859, 0.114, 17.01], [1.626, 0.072, 23.334], [1.623, 7.072, 23.344], [6.873, 7.071, 23.336], [9.282, 3.884, 15.436], [10.46, 0.195, 19.637], [5.4, 0.064, 19.757], [5.435, 3.57, 21.808], [9.275, 8.817, 21.326], [10.524, 3.35, 19.68], [2.93, 8.668, 17.57], [1.301, 1.822, 21.52], [5.436, 7.068, 21.81], [5.42, 9.273, 17.486], [4.101, 9.548, 15.903], [2.932, 0.056, 19.272], [10.467, 7.158, 19.716], [8.03, 0.045, 18.757], [6.08, 3.004, 13.522], [4.3, 2.61, 10.508], [10.335, 8.804, 17.614], [1.55, 3.722, 16.078], [1.449, 0.245, 17.647], [7.132, 4.869, 13.378], [0.964, 1.102, 13.298], [2.482, 2.115, 12.308], [7.943, 7.299, 19.079], [6.879, 6.538, 11.972], [7.91, 2.01, 16.904], [9.681, 9.498, 13.766], [7.09, 7.521, 13.868], [3.649, 3.062, 15.903], [1.317, 7.123, 17.881], [0.621, 5.257, 14.761], [7.407, 9.604, 13.787], [3.949, 2.753, 13.723], [5.417, 6.329, 15.446]]}, "notes_on_the_results": {"known_limit": "Where our DFT code holds a lanthanide's 4f shell in the core, it uses pslibrary's PAW files with an added f projector. That projector was set by agreement with VASP, so a repeat in VASP isn't wholly independent. "}, "run_times": ["melt and quench of 2 cells with the learned potential PET-MAD, 64 runs (164 atoms): 2,499 to 4,549 s each on 4 vCPUs (AMD EPYC, Intel Xeon).", "r²SCAN relaxation in our DFT code, 127 runs (164 atoms): 147 to 1,082 s each on 16 vCPUs (AMD EPYC, Intel Xeon).", "HSE06 single point in our DFT code, 4 runs (164 atoms): 562 to 1,181 s each on 16 vCPUs (AMD EPYC, Intel Xeon)."]}